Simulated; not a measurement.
{"formula": "TiO2", "space_group": "I4_1/amd", "property": "relaxed structure and ground state", "method": {"name": "PBEsol", "program": "dft", "in_general": "The crystal is relaxed with density functional theory in a plane-wave PAW code, using PBEsol, a GGA functional, with spin. DFT starts from a learned potential's guess (PET-MAD or PET-OMat) where that lies near the starting structure, and from the starting structure too where the guess goes far. A few collinear magnetic orders are tried wherever a moment survives, and the relaxation keeps the starting symmetry unless such an order lowers it. All this is at 0 K, for perfectly ordered crystals, without zero-point energy, spin–orbit coupling, a Hubbard U or long-range dispersion forces."}, "structure": {"origin_choice": 2, "cell": {"a": 3.77, "c": 9.553}, "sites": [["Ti", "4a", 0, 0.75, 0.125], ["O", "8e", 0, 0.25, 0.0825]], "relaxed_in": "PBEsol", "starting_structure": "a measured one from the Crystallography Open Database", "before_relaxation": {"space_group": "I4_1/amd", "origin_choice": 2, "cell": {"a": 3.785, "c": 9.52}, "sites": [["Ti", "4a", 0, 0.75, 0.125], ["O", "8e", 0, 0.25, 0.0852]]}}, "values": {"volume_Å3_per_atom": 11.31, "density_g_per_cm3": 3.91, "formation_energy_eV_per_atom": -3.129, "band_gap_eV": 2.11, "least_direct_gap_eV": 2.44, "magnetic_order": "none"}, "measured": ["Measured at 298 K: a = 3.785 Å and c = 9.520 Å (Rezaee et al., CrystEngComm, 2011; COD 7206075). The relaxed volume is 0.5% smaller. In the measured cell, the relaxed fractional coordinates put every atom within 0.03 Å of its measured place."], "notes_on_the_results": {"notes": ["Relaxed TiO₂: space group I4_1/amd, 6 atoms in the primitive cell, 11.31 Å³ per atom, 3.91 g/cm³", "Neighbours: Ti has 6 O (4 at 1.93 and 2 at 1.98 Å) [TiO₆ octahedron, angles 78 to 102°]. O has 3 Ti (2 at 1.93 and 1 at 1.98 Å). The shortest Ti–Ti distance is 3.04 Å.", "Formation energy: −3.129 eV per atom, from ω-Ti (space group P6/mmm; PBEsol puts this form 14 meV per atom lower than hcp Ti) and O₂ molecules.", "Magnetism: no moments survive from a start with parallel spins.", "Band gap (PBEsol): 2.11 eV, indirect, from a point near k = (0.44, 0.44, 0) to Γ. The least direct gap is 2.44 eV, at a point near k = (0, 0, 0.56). Here k is in the reciprocal axes of the conventional cell."]}, "run_times": {"this_calculation": ["PBEsol single point, 2 runs (6 atoms): 3 s (147 k-points, spin-polarised) and 4 s (576 k-points) on 4 vCPUs (AMD EPYC).", "PBEsol relaxation (6 atoms, 147 k-points, 6 steps): 5 s on 4 vCPUs (AMD EPYC).", "PBEsol single point with band energies, 2 runs (6 atoms, 147 k-points): 3 s (bands at 16 k-points) and 4 s (bands at 100 k-points) on 4 vCPUs (AMD EPYC).", "Together these used 76 vCPU-seconds."]}}